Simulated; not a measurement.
{"formula": "La2Co3RhAs4", "space_group": "P-4m2", "property": "altermagnetism and spin splitting", "method": {"name": "r²SCAN", "program": "dft", "known_error": "Its classing of a given order agreed with a second analysis for all 137 antiferromagnets in our tests, so it is as sure as the calculated order and structure."}, "notes": ["The remaining notes are on the crystal's structure and ground state.", "r²SCAN puts the magnetic metals Cr, Fe and Co too low in energy beside many of their compounds, so one that has been made can seem unstable, most of all where that element is among its competing phases.", "r²SCAN can give a metal moments that are too large, or that the real one lacks, and can choose the wrong order."], "structure": {"cell": {"a": 4.245, "c": 9.517}, "sites": [["La", "2g", 0, 0.5, 0.2565], ["Co", "1a", 0, 0, 0], ["Co", "2g", 0, 0.5, 0.6082], ["Rh", "1b", 0.5, 0.5, 0], ["As", "1c", 0.5, 0.5, 0.5], ["As", "1d", 0, 0, 0.5], ["As", "2g", 0, 0.5, 0.861]], "relaxed_in": "r²SCAN", "starting_structure": "a calculated one from the Alexandria database"}, "values": {"is_altermagnet": false, "largest_spin_moment_within_a_sphere_μB": 1.48}, "ground_state": {"method": "r²SCAN", "program": "dft", "energy_above_hull_meV_per_atom": 72, "magnetic_order": "antiferromagnetic"}, "notes_on_the_results": {"notes": ["In the calculated order, spins are opposed in all of the Co1–Co1 pairs at 4.25 Å and in none at 6.00 Å. An element's sites are numbered as they come in the structure. The real crystal's pattern can be another.", "It isn't an altermagnet, since a translation takes one spin's atoms to the other's, which makes the two spins' bands the same at every k-point. None of the orders that were searched is one."]}}